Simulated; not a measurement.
{"title": "Ru dissolved in NiSi₂", "series": ["Guests in NiSi₂, between the sites", "Guests in NiSi₂, on the Ni site", "Guests in NiSi₂, on the Si site", "Ru in silicides, between the sites", "Ru in silicides, on a metal's site", "Ru in silicides, on a non-metal's site"], "method": "Plane-wave PAW DFT in our DFT code, in a neutral periodic cell of the ideal crystal, of fixed size, at 0 K, with no zero-point energy or spin–orbit coupling. The learned potentials PET-MAD-S 1.6 and PET-OMat-S 1.0 proposed starting structures, and give none of the values. r²SCAN relaxed them with quicker settings: a 2×2×2 k-mesh, a smearing of 0.2 eV, coarser grids, larger cores for a host's late metals, and plane waves that fade out around 390 eV. r²SCAN's energies are single points at those structures, on a 5×5×5 mesh (interpolated from a coarser one) with that cutoff at 510 eV and a search for lower electronic and magnetic states, and are extrapolated from a smearing of 0.1 eV to none. PBEsol, RPBE and optB86b-vdW gave single points on the coarse mesh, with spin only where r²SCAN has moments and with those structures stretched to each one's own lattice, and take r²SCAN's correction for the mesh.", "definitions": "A solution energy is that of putting one guest atom in the crystal, and is positive where that costs energy. The guest comes from hexagonal close-packed Ru. A removed host atom goes to a reservoir at either of two limits. Each is where the host meets that pure element (face-centred cubic Ni; diamond-cubic Si) or, if that comes first, where the other element's vacancies cost nothing. Each method has its own limits, which are named as in r²SCAN. These are outer bounds, which ignore antisites, the host's other compounds and any that the guest would form. A relaxation volume is by how much the defect would swell a free crystal, from the cell's pressure. The strain energy is roughly what that swelling would take off the solution energy, and hasn't been taken off. A route's highest saddle includes the making of any vacancy, and so is its activation energy in equilibrium, along its easiest direction. Routes and sites that aren't listed aren't compared, and may be lower.", "known_errors": "These solution energies haven't been checked against measurements. Interstitials' barriers in compounds haven't been checked against measurements. In compounds, activation energies were on average 51% off the measured ones, and 9 of 10 were too high. That misses our mark for the values. In tests, a final mesh 1.6 times as dense moved 9 solution energies by 0.03 eV on average (0.9% of their size, and 0.06 eV at most). Cells of twice the size moved 15 solution energies by 0.05 eV on average (1.4% of their size, and 0.19 eV at most). VASP in our DFT code's place moved 9 solution energies by 0.01 eV on average (0.3% of their size, and 0.03 eV at most).", "doubts": ["Some of these results are doubtful; see the notes after them."], "host": {"name": "NiSi₂", "structure": "fluorite", "space_group": "Fm-3m (225)", "r²SCAN lattice constants, Å": [5.386, 5.386, 5.386], "r²SCAN bulk modulus, GPa": 161, "supercell": "192 sites, at least 15.23 Å from their images", "formation energy, eV per atom": {"r²SCAN": -0.35, "PBEsol": -0.45, "RPBE": -0.31, "optB86b-vdW": -0.33}, "r²SCAN mean Bader charges, e": {"Ni": -0.97, "Si": 0.49}, "r²SCAN chemical potentials, in eV from the pure elements'": {"Ni-rich (where Si vacancies cost nothing)": {"Ni": -0.71, "Si": -0.17}, "Si-rich": {"Ni": -1.05, "Si": 0.0}}}, "sites": {"on the Ni site": {"solution energy, eV": {"against pure Ni": {"r²SCAN": -0.7, "PBEsol": -0.41, "RPBE": -0.46, "optB86b-vdW": -0.39}, "Ni-rich (where Si vacancies cost nothing)": {"r²SCAN": -1.41, "PBEsol": -0.41, "RPBE": -0.46, "optB86b-vdW": -0.39}, "Si-rich": {"r²SCAN": -1.75, "PBEsol": -1.77, "RPBE": -1.4, "optB86b-vdW": -1.38}}, "agreement": "r²SCAN, PBEsol, RPBE and optB86b-vdW put its value against pure Ni from -0.70 to -0.39 eV, a spread of 44% of r²SCAN's value.", "in r²SCAN": {"guest's nearest atoms' distances, Å": {"Si": [2.4, 2.4, 2.4, 2.4, 2.4, 2.4, 2.4, 2.4]}, "guest's Bader charge, e": -1.4, "guest's Bader volume, Å³": 18.4, "guest's moment, μB": 0.0, "relaxation volume, Å³": 3.4, "those distances in the perfect crystal, Å": {"Si": [2.33, 2.33, 2.33, 2.33, 2.33, 2.33, 2.33, 2.33]}, "guest's distance from the site, Å": 0.0, "largest move of a host atom, Å": 0.07, "strain energy of the fixed cell, eV": 0.0, "atoms around the guest (x y z from it, Å)": "Si 1.38 1.38 1.38; Si -1.38 -1.38 -1.38; Si -1.38 1.39 1.38; Si -1.38 -1.38 1.38; Si 1.39 -1.38 1.38; Si -1.38 1.38 -1.39; Si 1.38 -1.38 -1.39; Si 1.38 1.38 -1.38"}}, "on the Si site": {"solution energy, eV": {"against pure Si": {"r²SCAN": -0.34, "PBEsol": 0.07, "RPBE": 0.16, "optB86b-vdW": 0.07}, "Ni-rich (where Si vacancies cost nothing)": {"r²SCAN": -0.51, "PBEsol": -0.61, "RPBE": -0.31, "optB86b-vdW": -0.42}, "Si-rich": {"r²SCAN": -0.34, "PBEsol": 0.07, "RPBE": 0.16, "optB86b-vdW": 0.07}}, "agreement": "r²SCAN, PBEsol, RPBE and optB86b-vdW put its value against pure Si from -0.34 to 0.16 eV, a spread of 147% of r²SCAN's value, and differ on its sign.", "in r²SCAN": {"guest's nearest atoms' distances, Å": {"Si": [2.5, 2.5, 2.5, 2.5, 2.5, 2.51], "Ni": [2.59, 2.59, 2.59, 2.59]}, "guest's Bader charge, e": -0.54, "guest's Bader volume, Å³": 16.9, "guest's moment, μB": 0.0, "relaxation volume, Å³": -3.3, "those distances in the perfect crystal, Å": {"Ni": [2.33, 2.33, 2.33, 2.33], "Si": [2.69, 2.69, 2.69, 2.69, 2.69, 2.69]}, "guest's distance from the site, Å": 0.0, "largest move of a host atom, Å": 0.26, "strain energy of the fixed cell, eV": 0.0, "atoms around the guest (x y z from it, Å)": "Si 2.50 0.00 0.00; Si 0.00 0.00 2.50; Si 0.00 -2.50 0.00; Si 0.00 0.00 -2.50; Si 0.00 2.50 0.00; Si -2.51 0.00 0.00; Ni -1.50 -1.49 -1.50; Ni 1.50 -1.50 1.50; Ni -1.50 1.50 1.50; Ni 1.50 1.50 -1.50"}}, "added, as an interstitial": {"solution energy, eV": {"r²SCAN": 0.19, "PBEsol": 0.14, "RPBE": 0.23, "optB86b-vdW": 0.32}, "agreement": "r²SCAN, PBEsol, RPBE and optB86b-vdW put it from 0.14 to 0.32 eV, a spread of 95% of r²SCAN's value.", "in r²SCAN": {"form": "The guest is on a site of Ni, 0.04 Å from its centre. An atom of Ni (2.8 Å from the guest) lies off the sites, 2.29 Å from an atom of Si.", "guest's nearest atoms' distances, Å": {"Si": [2.41, 2.41, 2.41, 2.41, 2.41, 2.41, 2.41, 2.42], "Ni": [2.76]}, "guest's Bader charge, e": -1.36, "guest's Bader volume, Å³": 17.9, "guest's moment, μB": 0.0, "relaxation volume, Å³": 9.8, "atoms around the guest (x y z from it, Å)": "Si 1.38 1.41 1.38; Si -1.38 1.41 1.38; Si 1.38 1.41 -1.38; Si 1.42 -1.33 1.42; Si -1.39 1.41 -1.39; Si 1.43 -1.32 -1.43; Si -1.43 -1.32 1.43; Si -1.44 -1.30 -1.44; Ni -0.09 -2.76 -0.09", "strain energy of the fixed cell, eV": 0.02}}}, "notes_on_the_results": {"doubts": ["The route by Ni vacancies has doubts, which its own record lists."]}, "run_times": ["r²SCAN relaxation of the perfect supercell, in our DFT code (192 atoms): 103 s on 16 vCPUs (AMD EPYC).", "r²SCAN single points at the full cutoff, on the fine mesh with a search for lower electronic states, and on the coarse mesh, in our DFT code, 5 runs (192 to 193 atoms): 65 to 83 s each on one H100.", "single points in PBEsol, RPBE, optB86b-vdW, in our DFT code, 4 runs (192 to 193 atoms): 13 to 21 s each on one H100.", "relaxations of a reference crystal or molecule in each functional, in our DFT code, 8 runs (1 to 8 atoms): 6 to 19 s each on 8 vCPUs (AMD EPYC).", "a search for single sites' forms with the learned potential PET-MAD-S 1.6, which only proposes structures, 2 runs (192 atoms): 204 to 304 s each on 8 vCPUs (AMD EPYC).", "r²SCAN relaxations of one site, in our DFT code, 2 runs (192 atoms): 324 to 342 s each on 8 vCPUs (AMD EPYC 9755).", "a search for forms and paths with the learned potential PET-MAD-S 1.6, which only proposes structures, 2 runs (193 atoms): 3,076 to 5,149 s each on 16 vCPUs (AMD EPYC, Intel Xeon).", "a stretch of the search for the lowest path, which is many r²SCAN relaxations and elastic bands, in our DFT code, 2 runs (193 atoms): 146 to 1,300 s each on one H100.", "a search for forms and paths with the learned potential PET-OMat-S 1.0, which only proposes structures (193 atoms): 12,114 s on 8 vCPUs (AMD EPYC)."]}